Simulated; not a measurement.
{"formula": "CoSb(PO4)2", "space_group": "P-1", "property": "band gap", "method": {"name": "HSE06, without phonons or spin–orbit coupling, but for the values that name the coupling", "program": "dft", "known_error": "In our tests on 44 magnetic insulators of 3d metals, HSE06 missed the measured gap, mostly an edge of absorption, by 0.7 eV on average, and was usually too wide."}, "notes": ["The least direct gap is taken within one spin.", "Excitations within a partly filled d shell can absorb light far below this gap.", "That is with the moments along c, and is only an estimate, since a magnet's band edges may be other states in the two methods.", "Coordinates of k are in the reciprocal axes of the conventional cell.", "The remaining notes are on the crystal's structure and ground state.", "r²SCAN+U can choose the wrong magnetic order, or give one to a crystal that really has none."], "caution": "The crystal's structure or ground state is in some doubt; see the notes after the results.", "values": {"band_gap_eV": 3.03, "gap_type": "between opposite spins", "valence_top_at": "zone-boundary point k = (0.5, 0, 0.5)", "conduction_bottom_at": "zone-boundary point k = (0, 0, 0.5)", "least_direct_gap_eV": 3.08, "least_direct_gap_at": "zone-boundary point k = (0, 0, 0.5)", "band_gap_with_spin_orbit_eV": 3.03, "sizes_of_the_largest_moments_within_atomic_spheres_μB": {"Co": 2.58}}, "structure": {"cell": {"a": 4.863, "b": 9.871, "c": 12.564, "alpha": 89.55, "beta": 89.64, "gamma": 82.71}, "sites": [["Co", "2i", 0.1541, 0.2946, 0.115], ["Co", "2i", 0.1046, 0.2787, 0.6722], ["Sb", "2i", 0.2779, 0.824, 0.1054], ["Sb", "2i", 0.438, 0.7942, 0.6251], ["P", "2i", 0.0967, 0.3954, 0.369], ["P", "2i", 0.1873, 0.3963, 0.8815], ["P", "2i", 0.2765, 0.9205, 0.8576], ["P", "2i", 0.3548, 0.9103, 0.3888], ["O", "2i", 0.0941, 0.5457, 0.3683], ["O", "2i", 0.1403, 0.5499, 0.8766], ["O", "2i", 0.1079, 0.6537, 0.1201], ["O", "2i", 0.1957, 0.8427, 0.3052], ["O", "2i", 0.2001, 0.6436, 0.6264], ["O", "2i", 0.1307, 0.8296, 0.9364], ["O", "2i", 0.2751, 0.3184, 0.2745], ["O", "2i", 0.2836, 0.3265, 0.4611], ["O", "2i", 0.2064, 0.8695, 0.7422], ["O", "2i", 0.2337, 0.871, 0.5007], ["O", "2i", 0.1501, 0.0691, 0.8686], ["O", "2i", 0.3503, 0.3353, 0.9797], ["O", "2i", 0.2976, 0.0692, 0.3757], ["O", "2i", 0.3505, 0.3317, 0.7854], ["O", "2i", 0.3369, 0.1256, 0.6131], ["O", "2i", 0.4142, 0.1021, 0.1259]], "relaxed_in": "r²SCAN+U (U = 2.3 eV on Co)", "starting_structure": "a calculated one from the Materials Project"}, "ground_state": {"method": "r²SCAN+U", "program": "dft", "energy_above_hull_meV_per_atom": 60, "band_gap_eV": 2.19, "band_gap_with_spin_orbit_eV": 2.2, "magnetic_order": "ferrimagnetic", "kind_of_order_is_decided_in_this_method": false}, "notes_on_the_results": {"notes": ["The valence top is in the spin of the positive moments, and the conduction bottom in the other.", "Spin–orbit coupling doesn't change the gap in r²SCAN+U on this structure, and so is taken not to change HSE06's.", "The remaining notes are on the crystal's structure and ground state.", "The crystal's relaxation moved far from the starting structure.", "The magnetic order is undecided, since the lowest states are too close to rank with confidence."]}, "run_times": {"this_property": ["HSE06 single point with band energies (48 atoms, 20 k-points, bands at 9 k-points, spin-polarised): 3.0 min on 32 vCPUs (AMD EPYC)."]}}